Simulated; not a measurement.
{"series": "Si on As's site in different crystals", "what_changes": "the host, in order of its band gap", "about": "These values are gathered from the members' own records, and the series may have further members that aren't given here. A pair of members is compared in the methods that have both. The methods disagree on it if two put it in opposite orders, each by more than any stated margin, and it's otherwise too close to tell if one is within that margin. Signs are counted likewise. A percentage is null where the mean size is within the margin. Agreement between methods doesn't show that they're right.", "quantities": [{"quantity": "the donor level, at which it stops being positive, in eV below the conduction-band bottom", "methods_and_checks": ["Each member is one guest atom in a supercell at one k-point, corrected for the cell's size, and usually by a larger cell in r²SCAN, which in narrow gaps has four. With VASP its structures were searched for in PBEsol and relaxed in r²SCAN, with rVV10 where that is named. The hybrids HSE06 and DD-RSH-CAM, in our DFT code, start mainly from those and from each other's, and r²SCAN's levels are set against HSE06's band edges, so the three aren't independent. Spin–orbit coupling is left out. Where an element has several sites, members may be on different ones. A value that isn't settled is left out, and the members' own records have further doubts. On 104 measured levels r²SCAN was 14% of the gap off on average, which passed our mark. It missed on 3d metals on a site and in Ge. On 105 measured levels HSE06 was 13% of the gap off on average, which passed our mark. It missed on 3d metals on a site, on interstitials and in Ge. On 98 measured levels DD-RSH-CAM was 16% of the gap off on average, which passed our mark. It missed on 3d metals on a site, on interstitials, in Ge, on single acceptors, on interstitial hydrogen and on 3d metals. The tests of the method as it's run here weren't blind: the calculation, and our rules for which values count, were refined after results on those cases had been seen, though nothing was fitted to them. In earlier blind tests against measurement, all three passed our mark on hydrogen and missed it on single donors, and r²SCAN passed it on 3d metals and missed it on single acceptors. A level in the gap is never negative, so the tally of signs says nothing here."], "members": [{"member": "InAs (F-43m)", "note": "None was found in each method."}, {"member": "As2Te3 (C2/m)", "r²SCAN+rVV10": 0.35, "HSE06": 0.31, "DD-RSH-CAM": 0.29}, {"member": "In3AlAs4 (P-43m)", "note": "None was found in each method. It has no larger supercell."}, {"member": "As2Se3 (C2/m)", "note": "A hydrogen-like model gives it in r²SCAN+rVV10. A spread carrier makes it less sure in HSE06 and DD-RSH-CAM.", "r²SCAN+rVV10": 0.0, "HSE06": 0.01, "DD-RSH-CAM": 0.03}, {"member": "GaAs (F-43m)", "note": "None was found in each method."}, {"member": "Al2SbAs (P-4m2)", "note": "None was found in each method."}, {"member": "Ga7AlAs8 (F-43m)", "note": "None was found in each method."}, {"member": "Al4Sb3As (P-43m)", "note": "None was found in each method."}, {"member": "Ga3AlAs4 (P-43m)", "note": "None was found in each method."}, {"member": "BAs (F-43m)", "note": "None was found in each method."}, {"member": "Al8SbAs7 (F-43m)", "note": "None was found in each method."}, {"member": "GaAlAs2 (P-4m2)", "note": "None was found in each method."}, {"member": "As2Se3 (P2_1/c)", "note": "It is (+1/−1) in HSE06 and DD-RSH-CAM.", "r²SCAN+rVV10": 0.86, "HSE06": 0.78, "DD-RSH-CAM": 0.84}, {"member": "AlAs (F-43m)", "note": "None is counted, though there may be one, in each method."}, {"member": "InAl3As4 (P-43m)", "note": "None is counted, though there may be one, in each method. It has no larger supercell."}], "agreement": {"margin": 0.05, "all methods": {"on_each_member's_sign": {"agree": 2, "disagree": 0, "too_close_to_tell": 1}, "on_each_pair's_order": {"agree": 3, "disagree": 0}}, "HSE06 against r²SCAN+rVV10": {"on_each_member's_sign": {"agree": 2, "disagree": 0, "too_close_to_tell": 1}, "on_each_pair's_order": {"agree": 3, "disagree": 0}, "mean_difference": -0.0367, "mean_absolute_difference_as_percent_of_the_mean_size": 10.7, "mean_absolute_difference_in_changes_between_members_as_percent_of_their_mean_size": 10.5}, "DD-RSH-CAM against r²SCAN+rVV10": {"on_each_member's_sign": {"agree": 2, "disagree": 0, "too_close_to_tell": 1}, "on_each_pair's_order": {"agree": 3, "disagree": 0}, "mean_difference": -0.0167, "mean_absolute_difference_as_percent_of_the_mean_size": 9.1, "mean_absolute_difference_in_changes_between_members_as_percent_of_their_mean_size": 10.5}}}, {"quantity": "the acceptor level, at which it turns negative, in eV above the valence-band top", "methods_and_checks": ["Each member is one guest atom in a supercell at one k-point, corrected for the cell's size, and usually by a larger cell in r²SCAN, which in narrow gaps has four. With VASP its structures were searched for in PBEsol and relaxed in r²SCAN, with rVV10 where that is named. The hybrids HSE06 and DD-RSH-CAM, in our DFT code, start mainly from those and from each other's, and r²SCAN's levels are set against HSE06's band edges, so the three aren't independent. Spin–orbit coupling is left out. Where an element has several sites, members may be on different ones. A value that isn't settled is left out, and the members' own records have further doubts. On 104 measured levels r²SCAN was 14% of the gap off on average, which passed our mark. It missed on 3d metals on a site and in Ge. On 105 measured levels HSE06 was 13% of the gap off on average, which passed our mark. It missed on 3d metals on a site, on interstitials and in Ge. On 98 measured levels DD-RSH-CAM was 16% of the gap off on average, which passed our mark. It missed on 3d metals on a site, on interstitials, in Ge, on single acceptors, on interstitial hydrogen and on 3d metals. The tests of the method as it's run here weren't blind: the calculation, and our rules for which values count, were refined after results on those cases had been seen, though nothing was fitted to them. In earlier blind tests against measurement, all three passed our mark on hydrogen and missed it on single donors, and r²SCAN passed it on 3d metals and missed it on single acceptors. A level in the gap is never negative, so the tally of signs says nothing here."], "members": [{"member": "InAs (F-43m)", "note": "A hydrogen-like model gives it in r²SCAN+rVV10. A spread carrier makes it less sure in HSE06 and DD-RSH-CAM.", "r²SCAN+rVV10": 0.02, "HSE06": 0.18, "DD-RSH-CAM": 0.25}, {"member": "As2Te3 (C2/m)", "r²SCAN+rVV10": 0.49, "HSE06": 0.47, "DD-RSH-CAM": 0.36}, {"member": "In3AlAs4 (P-43m)", "note": "It has no larger supercell.", "r²SCAN+rVV10": 0.1, "HSE06": 0.05, "DD-RSH-CAM": 0.12}, {"member": "As2Se3 (C2/m)", "note": "None was found in each method."}, {"member": "GaAs (F-43m)", "note": "A hydrogen-like model gives it in r²SCAN. A spread carrier makes it less sure in HSE06 and DD-RSH-CAM.", "r²SCAN": 0.03, "HSE06": 0.18, "DD-RSH-CAM": 0.26}, {"member": "Al2SbAs (P-4m2)", "note": "It is probably shallower than is given in r²SCAN+rVV10. A spread carrier makes it less sure in HSE06 and DD-RSH-CAM.", "r²SCAN+rVV10": 0.11, "HSE06": 0.19, "DD-RSH-CAM": 0.26}, {"member": "Ga7AlAs8 (F-43m)", "note": "A hydrogen-like model gives it in r²SCAN. A spread carrier makes it less sure in HSE06 and DD-RSH-CAM.", "r²SCAN": 0.04, "HSE06": 0.12, "DD-RSH-CAM": 0.2}, {"member": "Al4Sb3As (P-43m)", "note": "A hydrogen-like model gives it in each method.", "r²SCAN+rVV10": 0.06, "HSE06": 0.06, "DD-RSH-CAM": 0.06}, {"member": "Ga3AlAs4 (P-43m)", "note": "It is probably shallower than is given in r²SCAN. A spread carrier makes it less sure in HSE06 and DD-RSH-CAM.", "r²SCAN": 0.11, "HSE06": 0.24, "DD-RSH-CAM": 0.3}, {"member": "BAs (F-43m)", "note": "A hydrogen-like model gives it in each method.", "r²SCAN": 0.07, "HSE06": 0.07, "DD-RSH-CAM": 0.07}, {"member": "Al8SbAs7 (F-43m)", "note": "A hydrogen-like model gives it in each method.", "r²SCAN": 0.08, "HSE06": 0.08, "DD-RSH-CAM": 0.08}, {"member": "GaAlAs2 (P-4m2)", "note": "It is probably shallower than is given in r²SCAN. A spread carrier makes it less sure in HSE06 and DD-RSH-CAM.", "r²SCAN": 0.1, "HSE06": 0.2, "DD-RSH-CAM": 0.29}, {"member": "As2Se3 (P2_1/c)", "note": "It is (+1/−1) in HSE06 and DD-RSH-CAM.", "r²SCAN+rVV10": 1.2, "HSE06": 1.26, "DD-RSH-CAM": 1.32}, {"member": "AlAs (F-43m)", "note": "It rests on a trapped carrier's orbital in r²SCAN.", "r²SCAN": 0.57, "HSE06": 0.69, "DD-RSH-CAM": 0.79}, {"member": "InAl3As4 (P-43m)", "note": "It isn't settled in r²SCAN. It has no larger supercell.", "HSE06": 0.31, "DD-RSH-CAM": 0.4}], "agreement": {"margin": 0.05, "all methods": {"on_each_member's_sign": {"agree": 10, "disagree": 0, "too_close_to_tell": 4}, "on_each_pair's_order": {"agree": 60, "disagree": 1, "too_close_to_tell": 30}}, "DD-RSH-CAM against HSE06": {"on_each_member's_sign": {"agree": 13, "disagree": 0, "too_close_to_tell": 1}, "on_each_pair's_order": {"agree": 71, "disagree": 0, "too_close_to_tell": 20}, "mean_difference": 0.0471, "mean_absolute_difference_as_percent_of_the_mean_size": 21.5, "mean_absolute_difference_in_changes_between_members_as_percent_of_their_mean_size": 18.3}, "r²SCAN against HSE06": {"on_each_member's_sign": {"agree": 5, "disagree": 0, "too_close_to_tell": 2}, "on_each_pair's_order": {"agree": 9, "disagree": 0, "too_close_to_tell": 12}, "mean_difference": -0.0829, "mean_absolute_difference_as_percent_of_the_mean_size": 36.7, "mean_absolute_difference_in_changes_between_members_as_percent_of_their_mean_size": 33.2}, "r²SCAN+rVV10 against HSE06": {"on_each_member's_sign": {"agree": 4, "disagree": 0, "too_close_to_tell": 2}, "on_each_pair's_order": {"agree": 9, "disagree": 1, "too_close_to_tell": 5}, "mean_difference": -0.0383, "mean_absolute_difference_as_percent_of_the_mean_size": 16.7, "mean_absolute_difference_in_changes_between_members_as_percent_of_their_mean_size": 19.3}}}, {"quantity": "formation energy from the elements at 0 K, with the Fermi level in mid-gap, in eV", "methods_and_checks": ["The guest comes from its element at 0 K, and any atom that it replaces returns to its own, so no compound limits their chemical potentials. The Fermi level is in the middle of HSE06's gap, and each method has its own lowest charge there. The elements have r²SCAN's structures and magnetic orders in each method, but for weak moments and moves worth under 0.05 eV, and any change that r²SCAN found in a larger supercell is added in each. Unless it's noted otherwise, the r²SCAN and rev-vdW-DF2 values are VASP's, shifted by our DFT code's difference from it on single points in r²SCAN. The HSE06 value comes from the same code and supercells as its levels, with no dispersion forces. The rev-vdW-DF2 value comes from single points in VASP on r²SCAN's structures and spins, at each charge within 0.5 eV of the lowest in r²SCAN. HSE06's and rev-vdW-DF2's formation energies haven't been checked against measurements."], "members": [{"member": "InAs (F-43m)", "r²SCAN+rVV10": 1.81, "HSE06": 1.86, "rev-vdW-DF2": 1.6}, {"member": "As2Te3 (C2/m)", "r²SCAN+rVV10": 0.32, "HSE06": 0.26, "rev-vdW-DF2": 0.38}, {"member": "In3AlAs4 (P-43m)", "note": "It has no larger supercell.", "r²SCAN+rVV10": 1.78, "HSE06": 1.81, "rev-vdW-DF2": 1.54}, {"member": "As2Se3 (C2/m)", "r²SCAN+rVV10": -0.43, "HSE06": -0.61, "rev-vdW-DF2": -0.27}, {"member": "GaAs (F-43m)", "r²SCAN": 1.18, "HSE06": 1.27, "rev-vdW-DF2": 0.99}, {"member": "Al2SbAs (P-4m2)", "r²SCAN+rVV10": 1.8, "HSE06": 1.73, "rev-vdW-DF2": 1.54}, {"member": "Ga7AlAs8 (F-43m)", "r²SCAN": 1.19, "HSE06": 1.28, "rev-vdW-DF2": 1.0}, {"member": "Al4Sb3As (P-43m)", "r²SCAN+rVV10": 1.62, "HSE06": 1.55, "rev-vdW-DF2": 1.37}, {"member": "Ga3AlAs4 (P-43m)", "r²SCAN": 1.34, "HSE06": 1.41, "rev-vdW-DF2": 1.13}, {"member": "BAs (F-43m)", "r²SCAN": 0.23, "HSE06": 0.29, "rev-vdW-DF2": 0.08}, {"member": "Al8SbAs7 (F-43m)", "r²SCAN": 1.94, "HSE06": 1.89, "rev-vdW-DF2": 1.68}, {"member": "GaAlAs2 (P-4m2)", "r²SCAN": 1.55, "HSE06": 1.58, "rev-vdW-DF2": 1.32}, {"member": "As2Se3 (P2_1/c)", "r²SCAN+rVV10": 0.23, "HSE06": 0.12, "rev-vdW-DF2": 0.22}, {"member": "AlAs (F-43m)", "r²SCAN": 2.07, "HSE06": 2.01, "rev-vdW-DF2": 1.79}, {"member": "InAl3As4 (P-43m)", "note": "It has no larger supercell.", "r²SCAN": 1.74, "HSE06": 1.72, "rev-vdW-DF2": 1.48}], "agreement": {"margin": 0.1, "all methods": {"on_each_member's_sign": {"agree": 14, "disagree": 0, "too_close_to_tell": 1}, "on_each_pair's_order": {"agree": 93, "disagree": 1, "too_close_to_tell": 11}}, "rev-vdW-DF2 against HSE06": {"on_each_member's_sign": {"agree": 14, "disagree": 0, "too_close_to_tell": 1}, "on_each_pair's_order": {"agree": 94, "disagree": 1, "too_close_to_tell": 10}, "mean_difference": -0.155, "mean_absolute_difference_as_percent_of_the_mean_size": 17.7, "mean_absolute_difference_in_changes_between_members_as_percent_of_their_mean_size": 20.5}, "r²SCAN against HSE06": {"on_each_member's_sign": {"agree": 8, "disagree": 0}, "on_each_pair's_order": {"agree": 27, "disagree": 0, "too_close_to_tell": 1}, "mean_difference": -0.0262, "mean_absolute_difference_as_percent_of_the_mean_size": 4.1, "mean_absolute_difference_in_changes_between_members_as_percent_of_their_mean_size": 12.3}, "r²SCAN+rVV10 against HSE06": {"on_each_member's_sign": {"agree": 7, "disagree": 0}, "on_each_pair's_order": {"agree": 17, "disagree": 0, "too_close_to_tell": 4}, "mean_difference": 0.0586, "mean_absolute_difference_as_percent_of_the_mean_size": 7.2, "mean_absolute_difference_in_changes_between_members_as_percent_of_their_mean_size": 8.0}}}]}